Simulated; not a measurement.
{"formula": "NaLiCu2O4", "space_group": "Cm", "property": "band gap", "method": {"name": "HSE06, without phonons or spin–orbit coupling, but for the values that name the coupling", "program": "dft", "known_error": "In our one test on a compound with trivalent Cu, Ag or Au, the mixed-valent AgO, HSE06's gap was a few tenths of an eV narrower than the measured one, though it often overstates other metals' gaps between d levels."}, "notes": ["If this gap lies between the filled and the empty d levels of Cu, HSE06 may overstate it, since in pyrite it sets such levels over 1 eV farther apart than GW does (Zhang and Jiang, 2021, Front. Chem. 9, 747972).", "HSE06's band edges were sought on its k-mesh, at points where the ground state's bands lie at or near their edges, and where its own levels pointed to a narrower gap. So a place that symmetry doesn't fix is usually taken from those bands, and is only rough.", "Coordinates of k are in the reciprocal axes of the conventional cell."], "values": {"band_gap_eV": 2.06, "gap_type": "indirect", "valence_top_at": "near k = (0, 0.48, 0)", "conduction_bottom_at": "near k = (0.99, 0.28, −0.51)", "least_direct_gap_eV": 2.33, "least_direct_gap_at": "near k = (1, 0.25, −0.5)", "band_gap_with_spin_orbit_eV": 2.06}, "structure": {"cell": {"a": 10.227, "b": 2.712, "c": 7.796, "beta": 124.18}, "sites": [["Na", "2a", 0, 0, 0], ["Li", "2a", 0.3003, 0, 0.5597], ["Cu", "2a", 0.134, 0, 0.729], ["Cu", "2a", 0.8361, 0, 0.2207], ["O", "2a", 0.2578, 0, 0.2933], ["O", "2a", 0.4024, 0, 0.1334], ["O", "2a", 0.5353, 0, 0.7724], ["O", "2a", 0.7309, 0, 0.6813]], "relaxed_in": "r²SCAN", "starting_structure": "a calculated one, made by putting other elements into a structure from the Materials Project or the Crystallography Open Database and relaxing it with the learned potential PET-OMat"}, "ground_state": {"method": "r²SCAN", "program": "dft", "energy_above_hull_meV_per_atom": 45, "band_gap_eV": 0.35, "magnetic_order": "none"}, "notes_on_the_results": {"notes": ["Spin–orbit coupling doesn't change the gap in r²SCAN on this structure, and so is taken not to change HSE06's.", "In hindsight, the test on AgO probably shows no error of HSE06's."]}, "run_times": {"this_property": ["HSE06 single point with band energies (8 atoms, 180 k-points, bands at 6 k-points): 25 s on 16 vCPUs (Intel Xeon).", "r²SCAN+SOC single point with band energies (8 atoms, 180 k-points, with a search for the band edges over many further k-points): 17 s on 16 vCPUs (Intel Xeon).", "Together these used 11 vCPU-minutes.", "Of these, the runs added for a study of the band edges with spin–orbit coupling (methods run: r²SCAN+SOC) used 4.5 vCPU-minutes.", "A calculation may also rest on runs that weren't added for it."]}}